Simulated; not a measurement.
{"formula": "SrV2O6", "space_group": "C222", "property": "electronic permittivity and Born charges", "method": {"name": "HSE06 perturbation theory, with the ions held, on the structure from r²SCAN", "program": "dft", "known_error": "In our tests of HSE06 on 19 crystals without moments, the electronic permittivity was typically 2% from the measured one, and at worst 35% too low."}, "notes": ["The indices and the reflectance, at normal incidence, hold well below the gap and above the vibrations, and the polarisability is by Clausius and Mossotti's relation. A single permittivity is a mean over directions, and the single index and the reflectance follow from the mean electronic permittivity. The principal indices are listed lowest first, and the birefringence is their spread.", "Tensors have x along a and y in the plane of a and b, and a Born tensor is that of the atom at its site's listed position, with a row for each direction of the field. An element's sites are numbered in the structure's order.", "The structure's stability wasn't tested in HSE06.", "The remaining notes are on the crystal's structure and ground state.", "In our tests on thirteen oxides of pentavalent V, the gap in r²SCAN was from 13% narrower than the measured one to 30% wider, and more often wider."], "values": {"electronic_permittivity": 3.48, "refractive_index": 1.86, "principal_refractive_indices": [1.828, 1.857, 1.908], "birefringence": 0.08, "reflectance_below_the_gap": 0.091, "electronic_polarisability_Å3_per_formula_unit": 14.0, "electronic_permittivity_tensor": [[3.64, 0, 0], [0, 3.45, 0], [0, 0, 3.34]], "born_charges_e": [{"site": "Sr1", "mean": 2.55, "tensor": [[3.31, 0, 0], [0, 2.36, 0], [0, 0, 1.98]]}, {"site": "Sr2", "mean": 3.06, "tensor": [[3.01, 0, 0.53], [0, 2.84, 0], [-0.52, 0, 3.32]]}, {"site": "V1", "mean": 4.03, "tensor": [[3.73, -0.5, 0], [0.29, 4.63, 0], [0, 0, 3.73]]}, {"site": "V2", "mean": 4.16, "tensor": [[4.76, -0.43, -0.12], [-0.88, 4.01, 0.34], [-0.32, 0.12, 3.71]]}, {"site": "O1", "mean": -2.48, "tensor": [[-4.75, 2.33, 0], [2.66, -2.02, 0], [0, 0, -0.65]]}, {"site": "O2", "mean": -1.63, "tensor": [[-2.2, -0.17, -1.08], [-0.22, -1.03, -0.19], [-1.18, -0.23, -1.66]]}, {"site": "O3", "mean": -1.72, "tensor": [[-2.46, 0.98, -0.1], [1.07, -1.59, 0.26], [-0.1, 0.25, -1.11]]}, {"site": "O4", "mean": -1.56, "tensor": [[-0.93, 0, -0.01], [0.02, -1.9, 1.02], [0.11, 0.91, -1.87]]}, {"site": "O5", "mean": -2.19, "tensor": [[-1.0, 0.47, 0.7], [0.34, -2.8, -2.01], [0.53, -1.76, -2.77]]}]}, "structure": {"cell": {"a": 8.253, "b": 12.369, "c": 7.64}, "sites": [["Sr", "2a", 0, 0, 0], ["Sr", "4h", 0, 0.1708, 0.5], ["V", "4k", 0.25, 0.25, 0.9222], ["V", "8l", 0.184, 0.4298, 0.2598], ["O", "4j", 0, 0.5, 0.239], ["O", "8l", 0.0865, 0.2373, 0.8015], ["O", "8l", 0.1604, 0.0105, 0.7002], ["O", "8l", 0.1786, 0.3425, 0.4202], ["O", "8l", 0.2435, 0.3702, 0.0547]], "relaxed_in": "r²SCAN", "starting_structure": "a guess, made by putting other elements into another crystal's structure, and relaxing or resizing it with learned potentials"}, "ground_state": {"method": "r²SCAN", "program": "dft", "energy_above_hull_meV_per_atom": 1, "magnetic_order": "none"}, "run_times": {"this_property": ["HSE06 single point (27 atoms, 8 k-points): 22 s on 16 vCPUs (Intel Xeon).", "HSE06 DFPT permittivity and Born charges with their ground state (27 atoms, 8 k-points, further k-points of its own for the field's response): 85 s on 16 vCPUs (Intel Xeon).", "Together these used 29 vCPU-minutes."]}}